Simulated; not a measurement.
{"material": "amorphous C₈₀H₁₅B₅ at 1.950 g/cm³", "nominal_atomic_percent": {"B": 5.0, "C": 80.0, "H": 15.0}, "how_its_cells_were_made": "Learned potentials (NEPs) cooled 6 melts of about 110 atoms (starting temperature 4000 K) at 35 to 140 K/ps, at the stated density. Of several coolings of each, the amorphous one of lowest energy was annealed by the learned potential PET-MAD. The amorphous ones were 6 from NEP89. VASP, in r²SCAN+rVV10 without spin, then relaxed each glass's atoms at 0 K. Springs hindered gas molecules from forming while it was hot. The density is an input. So fast a quench leaves far more dangling bonds than a real film has, and the composition may really crystallise or unmix.", "cell": "Number 1 of 6. One cell's values scatter about the glass's.", "atoms_in_the_cell": {"B": 5, "C": 89, "H": 17}, "structure": {"method": "A learned potential's quench, last relaxed in r²SCAN+rVV10 by our DFT code.", "cubic_cell_side_angstrom": 9.902, "positions_angstrom": {"B": [[8.61, 8.89, 2.79], [4.34, 2.11, 5.71], [0.83, 8.45, 6.51], [0.7, 4.46, 7.25], [4.01, 4.59, 2.89]], "C": [[9.52, 8.92, 5.64], [3.69, 6.06, 0.51], [4.37, 8.35, 1.46], [4.05, 8.64, 3.88], [8.45, 3.23, 7.43], [2.77, 9.81, 2.23], [1.22, 1.92, 3.23], [7.53, 5.8, 0.97], [7.55, 6.58, 9.73], [4.47, 6.43, 6.98], [0.66, 2.53, 0.56], [8.02, 7.73, 7.16], [9.09, 4.41, 6.78], [3.14, 5.75, 9.01], [3.77, 0.27, 9.85], [3.46, 7.32, 7.06], [4.29, 3.91, 7.5], [6.06, 3.59, 4.25], [2.8, 9.26, 3.51], [3.47, 5.06, 1.43], [3.78, 9.62, 1.24], [6.62, 1.58, 9.05], [7.08, 8.34, 5.02], [6.64, 6.37, 8.66], [6.3, 2.45, 0.25], [8.17, 6.4, 2.14], [0.16, 1.21, 2.56], [4.14, 7.44, 0.46], [3.37, 3.17, 3.31], [6.85, 9.33, 1.6], [4.47, 8.43, 5.14], [4.1, 2.09, 4.13], [5.29, 3.3, 9.65], [5.74, 7.01, 6.55], [2.16, 4.64, 9.34], [8.66, 0.93, 0.48], [7.28, 8.72, 3.69], [6.28, 8.75, 2.74], [4.39, 5.35, 8.01], [3.8, 8.01, 9.13], [2.81, 4.55, 4.05], [6.83, 7.02, 7.43], [0.26, 3.07, 9.23], [8.93, 2.59, 8.51], [4.03, 9.34, 8.74], [7.13, 3.23, 1.13], [9.04, 7.72, 8.18], [9.17, 4.36, 5.22], [4.12, 9.74, 7.33], [4.93, 2.96, 8.35], [0.49, 5.41, 2.8], [5.6, 5.5, 8.86], [2.5, 4.17, 0.73], [5.78, 7.9, 5.49], [9.68, 0.54, 5.63], [7.8, 0.09, 1.14], [0.31, 9.61, 4.47], [6.85, 4.69, 4.07], [5.76, 4.59, 9.86], [1.07, 4.11, 8.67], [5.54, 4.71, 3.57], [8.28, 5.24, 4.33], [9.64, 7.62, 0.63], [5.57, 2.33, 4.53], [2.81, 7.16, 8.41], [4.93, 8.1, 2.79], [2.9, 4.35, 5.49], [3.85, 3.56, 6.25], [0.71, 4.65, 4.98], [1.59, 4.53, 6.05], [2.12, 8.86, 5.83], [5.54, 1.72, 8.01], [6.84, 4.58, 0.88], [9.03, 5.6, 3.05], [3.52, 8.64, 6.32], [1.81, 3.08, 1.25], [2.15, 2.66, 2.59], [9.61, 0.08, 3.18], [4.73, 1.03, 6.95], [8.71, 7.35, 9.49], [9.74, 1.52, 1.17], [0.49, 7.88, 7.86], [8.17, 1.32, 8.98], [1.45, 7.63, 8.84], [1.36, 4.89, 3.79], [8.19, 8.31, 5.9], [1.8, 9.27, 4.55], [8.99, 7.62, 1.93], [1.08, 7.73, 0.29]], "H": [[7.92, 2.88, 1.77], [0.86, 5.76, 1.85], [1.39, 1.72, 4.28], [1.88, 0.34, 1.83], [0.49, 1.02, 6.3], [8.1, 6.2, 4.85], [8.54, 5.31, 7.07], [7.31, 6.7, 2.75], [6.25, 1.48, 4.59], [4.01, 1.15, 3.61], [8.39, 0.5, 8.29], [5.07, 7.03, 2.97], [9.03, 3.32, 4.89], [3.42, 1.29, 9.7], [1.82, 7.76, 1.08], [8.76, 1.09, 5.43], [7.52, 2.86, 6.99]]}}, "density": {"method": "It's an input.", "g_per_cm3": 1.95}, "pressure": {"method": "The static pressure at that density, in r²SCAN+rVV10 by our DFT code.", "known_error": "It was within 1.5 GPa of VASP's in 19 films. It depends on the quench, and isn't a prediction of a deposited film's stress.", "gpa": 1.3}, "thermal_conductivity": {"method": "Calculated by the harmonic theory of Allen and Feldman, in r²SCAN+rVV10 without spin, by our plane-wave PAW DFT code. That relaxed the cell's atoms again at its volume, to 0.003 eV/Å, and found its force constants by perturbation theory, at 500 eV and the k-point (¼, ¼, ¼). They were interpolated to 4×4×4 wavevectors. The long-ranged forces of the Born charges are left out in this cell, where the filled and empty levels at that k-point, which may be a defect's, lie within 0.5 eV, and the levels there are smeared by 0.05 eV. A mode's diffusivity sums its couplings to the others by the heat flux, and we gave that sum's delta function a Gaussian's standard deviation of 2.6 meV, which is four spacings of the lower half of the modes. The modes have Bose–Einstein statistics, and the structure is frozen at every temperature. Anharmonicity, the long free paths of sound waves, any electrons' heat and a film's interfaces are left out.", "known_error": "It failed its check, and can read far too low. For 17 films of silicon nitride, silicon and carbon at room temperature, it gave a median 0.7 of the measured value, and 0.4 to 1.0 for eight in ten. It told them apart no better than one constant does. Hydrogenated silicon came out at a third of the measured value, and a bulk diamond-like carbon at under a tenth. Three carbon films read 0.8 to 1.5 at room temperature, and 0.4 to 0.9 at 100 K.", "cautions": ["Some of these results are doubtful; see the notes after them."], "at_300_k_w_per_m_k": 1.3, "along_x_y_and_z_at_300_k_w_per_m_k": [1.49, 0.841, 1.58], "by_temperature_w_per_m_k": {"100 K": 0.386, "150 K": 0.646, "200 K": 0.895, "250 K": 1.12, "300 K": 1.3, "400 K": 1.59, "500 K": 1.78, "600 K": 1.91}, "notes_on_the_results": {"cautions": ["In this cell, halving or doubling the Gaussian changes the value at 100 K by 11%."]}}, "run_times": ["r²SCAN+rVV10 relaxation, perturbation theory and Allen–Feldman sums in our DFT code (111 atoms): 428 s on 16 vCPUs (AMD EPYC)."]}